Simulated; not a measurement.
{"formula": "TeCl4", "space_group": "C2/c", "property": "relaxed structure and ground state", "method": {"name": "rev-vdW-DF2", "program": "VASP 6.6.1", "in_general": "The crystal is relaxed with density functional theory in VASP, a plane-wave PAW code, using rev-vdW-DF2, a nonlocal van der Waals functional, with spin. DFT starts from a learned potential's guess (PET-MAD or PET-OMat) where that lies near the starting structure, and from the starting structure too where the guess goes far. A few collinear magnetic orders are tried wherever a moment survives, and the relaxation keeps the starting symmetry unless such an order lowers it. All this is at 0 K, for perfectly ordered crystals, without zero-point energy, spin–orbit coupling or a Hubbard U. VASP gives the energies, forces and stresses, and our own optimiser moves the atoms and the cell, with the stress corrected for the finite cutoff."}, "values": {"volume_Å3_per_atom": 29.57, "density_g_per_cm3": 3.03, "formation_energy_eV_per_atom": -0.755, "band_gap_eV": 2.89, "least_direct_gap_eV": 2.95, "magnetic_order": "none"}, "structure": {"cell": {"a": 16.826, "b": 10.482, "c": 15.02, "beta": 116.75}, "sites": [["Te", "8f", 0.0012, 0.2312, 0.393], ["Te", "8f", 0.1435, 0.477, 0.8209], ["Cl", "8f", 0.0006, 0.4918, 0.8792], ["Cl", "8f", -0.0001, 0.0056, 0.3765], ["Cl", "8f", 0.1139, 0.2427, 0.0575], ["Cl", "8f", 0.1196, 0.2401, 0.5567], ["Cl", "8f", 0.1322, 0.2464, 0.3163], ["Cl", "8f", 0.1322, 0.2504, 0.8123], ["Cl", "8f", 0.2473, 0.4918, 0.7545], ["Cl", "8f", 0.2486, 0.4841, 0.992]], "relaxed_in": "rev-vdW-DF2", "starting_structure": "a measured one from the Crystallography Open Database", "before_relaxation": {"space_group": "C2/c", "cell": {"a": 17.076, "b": 10.404, "c": 15.252, "beta": 116.82}, "sites": [["Te", "8f", 0.0026, 0.233, 0.3911], ["Te", "8f", 0.1421, 0.4726, 0.819], ["Cl", "8f", 0.0004, 0.4872, 0.8784], ["Cl", "8f", 0.0009, 0.0115, 0.3774], ["Cl", "8f", 0.1064, 0.2408, 0.0585], ["Cl", "8f", 0.1166, 0.2384, 0.5472], ["Cl", "8f", 0.1334, 0.2482, 0.3156], ["Cl", "8f", 0.1339, 0.2503, 0.8107], ["Cl", "8f", 0.2426, 0.4855, 0.7566], ["Cl", "8f", 0.2451, 0.4745, 0.9826]]}}, "measured": ["Measured at an unlisted temperature: a = 17.076 Å, b = 10.404 Å, c = 15.252 Å and β = 116.82° (Buss and Krebs, Inorganic Chemistry 10, 2795, 1971; COD 4344202). The relaxed volume is 2.2% smaller. In the measured cell, the relaxed fractional coordinates put every atom within 0.17 Å of its measured place. One Te atom's 3 nearest Cl in the measured crystal lie at a mean of 2.31 Å, and in the relaxed one the same atoms lie at a mean of 2.37 Å. Either the calculation or the measurement may be at fault, since published coordinates are often much less sure than the cell."], "notes_on_the_results": {"notes": ["Relaxed TeCl₄: space group C2/c, 40 atoms in the primitive cell, 29.57 Å³ per atom, 3.03 g/cm³", "Neighbours: Te1 and Te2 have 6 Cl (3 at 2.37 to 2.38 and 3 at 2.89 to 2.93 Å) [TeCl₃ trigonal pyramid]. Cl1 and Cl5 have 3 Te at 2.89 to 2.93 Å. Cl2, Cl3, Cl4, Cl6, Cl7 and Cl8 have 1 Te at 2.37 to 2.38 Å.", "The strongest bonds, judged by their lengths, form separate Te₄Cl₁₆ groups, and the shortest contact between those is Cl–Cl at 3.61 Å.", "Formation energy: −0.755 eV per atom, from trigonal Te (space group P3_121) and Cl₂ molecules.", "Magnetism: no moments survive from a start with parallel spins.", "Band gap (rev-vdW-DF2): 2.89 eV, indirect, from a point near k = (0.78, 0.05, −0.57) to the zone-boundary point k = (0.5, 0.5, 0). The least direct gap is 2.95 eV, at a point near k = (0.02, 0.52, 0). Here k is in the reciprocal axes of the conventional cell."]}, "run_times": {"this_calculation": ["The learned potential PET-MAD, first guess at the structure, which DFT may not use (40 atoms): 17 s on 4 vCPUs (AMD EPYC).", "VASP, rev-vdW-DF2 single point (40 atoms, 9 k-points, spin-polarised, light settings): 3.5 min on 32 vCPUs (AMD EPYC).", "The learned potential PET-OMat, finite-difference Hessian to precondition DFT's relaxation, 2 runs (40 atoms): 18 to 20 s each on 4 vCPUs (AMD EPYC).", "VASP, rev-vdW-DF2 relaxation, 2 runs (40 atoms): 12 min (18 k-points, 3 steps) and 17 min (9 k-points, 7 steps) on 32 vCPUs (AMD EPYC).", "VASP, rev-vdW-DF2 single point with band energies (40 atoms, 15 k-points, bands at 113 k-points): 18 min on 32 vCPUs (AMD EPYC).", "Together these used 27 vCPU-hours."]}}